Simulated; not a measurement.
{"formula": "La2Co3Ge", "space_group": "R-3m", "property": "orbital make-up of the electronic states", "method": {"name": "r²SCAN, with Löwdin's projections of the states", "program": "our DFT code", "known_error": "In our tests on 61 crystals, our DFT code and VASP agreed within 0.05 eV on a centre and 1 point on a share nine times in ten, but another choice of orbitals often changes a share by 10 to 60% of itself, and typically moves a centre by 0.1 eV, or by 0.3 for an early metal's d and 0.7 for a metal's p."}, "notes": ["Our DFT code projects the states on free atoms' orbitals, made orthogonal by Löwdin's method, and our own script averages over energy, so counts and shares are approximate.", "A shell's centre is the mean energy of the middle 80% of its filled states, over all its element's atoms, and its marks are the means around their 10% and 90% points. Its count includes its share of the bonds, so a formally empty shell has one too.", "Energies are from the Fermi level, and states are counted down to −12 eV, or −17 for La 5d, Ge 4s and Ge 4p. A shell may have gaps between its marks, so its centre is a mean and needn't be a level. Weight in a distant band can pull a mark far out, and the centre too.", "Densities of states are of both spins, and are converged to about 5%, except beside narrow peaks and in dips. Those at the Fermi level are averaged over about 0.1 eV, so beside a steep edge they take in its tail.", "The rest of the states lies in shells that aren't named, such as most elements' outer s, or in no orbital, as between the atoms. Most metals' empty p shells aren't projected on, so their neighbours' counts and shares take in part of that weight.", "The d shell of La is wide enough to take in part of the neighbours' states, so its weight in the filled states and at the Fermi level can be too high.", "The f shell of La is empty in the free atom, so its count is mixed in from other states, and its weight in the filled states and at the Fermi level depends much on the projection.", "The remaining notes are on the crystal's structure and ground state.", "r²SCAN puts the magnetic metals Cr, Fe and Co too low in energy beside many of their compounds, so one that has been made can seem unstable, most of all where that element is among its competing phases.", "r²SCAN can give a metal moments that are too large, or that the real one lacks, and can choose the wrong order."], "caution": "The crystal's structure or ground state is in some doubt; see the notes after the results.", "values": {"filled_shells": {"La 5d": {"electrons_per_atom": 2.5, "centre_eV": -2.37, "lower_mark_eV": -6.2, "upper_mark_eV": -0.5}, "La 4f": {"electrons_per_atom": 0.2, "centre_eV": -1.49, "lower_mark_eV": -3.6, "upper_mark_eV": -0.3}, "Co 3d": {"electrons_per_atom": 7.7, "centre_eV": -2.31, "lower_mark_eV": -3.7, "upper_mark_eV": -0.8}, "Ge 4s": {"electrons_per_atom": 1.4, "centre_eV": -8.56, "lower_mark_eV": -9.1, "upper_mark_eV": -4.5}, "Ge 4p": {"electrons_per_atom": 3.0, "centre_eV": -2.67, "lower_mark_eV": -5.1, "upper_mark_eV": -0.6}}, "states_at_the_fermi_level_per_eV_per_atom": 0.6, "mean_states_per_eV_per_atom_in_ranges_from_the_fermi_level": {"−1.5 to 0 eV": 1.02, "−0.3 to 0 eV": 0.72, "0 to 0.3 eV": 0.61, "0 to 1.5 eV": 0.88}, "shares_at_the_fermi_level_percent": {"Co 3d": 55, "La 5d": 22, "Ge 4p": 9, "La 4f": 4, "Ge 4s": 1, "the rest": 10}, "states_at_the_fermi_level_per_eV_per_atom_of_its_element": {"La 5d": 0.39, "La 4f": 0.073, "Co 3d": 0.66, "Ge 4s": 0.02, "Ge 4p": 0.32}}, "structure": {"cell": {"a": 5.234, "c": 14.052}, "sites": [["La", "6c", 0, 0, 0.3838], ["Co", "9d", 0.5, 0, 0.5], ["Ge", "3a", 0, 0, 0]], "relaxed_in": "r²SCAN", "starting_structure": "a calculated one from the Alexandria database"}, "ground_state": {"method": "r²SCAN", "program": "our DFT code", "energy_above_hull_meV_per_atom": 262, "magnetic_order": "antiferromagnetic", "kind_of_order_is_decided_in_this_method": false}, "notes_on_the_results": {"notes": ["Within 1.5 eV of the Fermi level the density of states, per eV and atom and averaged over about 0.1 eV, is highest (1.80) at the lower end of that range. Within 1.5 eV of the Fermi level it is lowest (0.60) at +0.50 eV.", "The remaining notes are on the crystal's structure and ground state.", "The crystal's relaxation moved far from the starting structure.", "The magnetic order is undecided, since the lowest states are too close to rank with confidence.", "In its magnetic order, a distortion shifts atoms by up to 0.01 Å, which is averaged out in the structure that is given."]}, "run_times": {"this_property": ["Our DFT code, r²SCAN single point with density of states (24 atoms, 8×8×8 k-mesh, 15×15×15 k-mesh for the density of states, spin-polarised): 15 min on 16 vCPUs (Intel Xeon)."]}}